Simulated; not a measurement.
{"material": "amorphous Mo₆₈Ni₁₈P₁₄", "family": "amorphous metals", "design": {"base": "Mo", "second": "P", "second_percent": 14, "third": "Ni", "third_percent": 18, "fourth": null, "fourth_percent": 0}, "nominal_atomic_percent": {"Mo": 68.0, "Ni": 18.0, "P": 14.0}, "method": "The learned potential PET-MAD-S 1.6 cooled 6 melts of about 100 atoms (starting temperature 2100 to 2500 K) at 23 to 27 K/ps, with its pressure corrected to DFT's, to 45% of their starting temperature, and then to 300 K in a few ps. r²SCAN then relaxed each glass's atoms and volume at 0 K. So fast a quench leaves more disorder than a real glass has, and the composition may really crystallise or unmix. VASP then calculated the cells in r²SCAN at one k-point, without spin. A cell counts as relaxed if no force is over 0.15 eV/Å. For the moduli, our DFT code relaxed the atoms of each cell further, to a tolerance of 0.01 eV/Å, in r²SCAN at one k-point, at VASP's volume and with spin treated as in VASP. In the cells that gave moduli, atoms moved by up to 0.69 Å, so some of the moduli are of a slightly different structure from the other values'. Our DFT code then relaxed the atoms again under each of six strains, at ±1%. A cell gives no moduli if an atom then moves by over 0.15 Å. The cells that stay elastic may be stiffer than the others. A standard error from two or three cells can be far too small. One k-point is coarse for a metal, so a finer mesh could move the moduli either way. The moduli are Voigt's averages, an upper bound. Neighbours are counted within the mean of their solid-angle shells (but within 0.4 Å of the sum of their covalent radii for a pair of B or P with B, Si, P or Ge), and their means are over the atoms. The mean bond length averages each kind of bond's median. The formation energy is from the elements' crystals and molecules, whose runs had their own cutoff and k-meshes, with no correction.", "check_against_measurements": {"summary": "Against measurements on amorphous metals, this method's mean error, and its root-mean-square error in a change, were: density 3% high and 9% (31 cases); Young's modulus 9% low and 17% (58 cases, and 2 with no value). Over amorphous materials of all sorts, they were 1% high and 2% for 50 bond lengths, and 1% high and 13% for 53 coordination numbers. No formation energy or thermal conductivity was compared. Magnetisations were compared almost only for alloys rich in Fe, Co and Ni. The spins start parallel, so a dilute alloy can keep a moment here and really be no ferromagnet, as Co₄₅Y₅₅ did, with 0.12 T. Moduli for which DFT relaxed the atoms under strain, as here, weren't compared with measurements. In those that were, a learned potential proposed how the atoms shift, which relaxes them less fully, and so gives stiffer values. So this record's method is probably further below measured moduli, on average, than that comparison shows.", "properties": {"density": {"bar": "missed, with an error in a change of 9%, against a bar of 5.5% and 80% for predicting no change", "least_change_taken_as_resolved": "10%"}, "Young's modulus": {"bar": "unchecked", "least_change_taken_as_resolved": "22%"}}}, "density_g_per_cm3": {"mean": 9.25, "standard_error": 0.006, "cells": 6}, "youngs_modulus_gpa": {"mean": 152.652, "standard_error": 4.561, "cells": 3}, "mean_coordination": {"mean": 12.303, "standard_error": 0.03, "cells": 6}, "mean_bond_length_angstrom": {"mean": 2.744, "standard_error": 0.003, "cells": 6}, "formation_energy_ev_per_atom": {"mean": -0.005, "standard_error": 0.003, "cells": 6}, "reuss_lower_bound_on_youngs_modulus_gpa": 126.121, "neighbours": {"Mo": {"Mo": {"number": 9.221, "median_distance_angstrom": 2.886}, "Ni": {"number": 2.257, "median_distance_angstrom": 2.697}, "P": {"number": 1.596, "median_distance_angstrom": 2.526}}, "Ni": {"Mo": {"number": 8.528, "median_distance_angstrom": 2.697}, "Ni": {"number": 1.759, "median_distance_angstrom": 2.553}, "P": {"number": 1.324, "median_distance_angstrom": 2.286}}, "P": {"Mo": {"number": 7.75, "median_distance_angstrom": 2.526}, "Ni": {"number": 1.702, "median_distance_angstrom": 2.286}}}, "notes_on_the_results": {"remarks": ["Cell 1 gave no elastic constants. An atom moved by over 0.15 Å under a strain of 1%, which doesn't count as elastic.", "Cell 2 gave no elastic constants. An atom moved by over 0.15 Å under a strain of 1%, which doesn't count as elastic.", "Cell 3 gave no elastic constants. An atom moved by over 0.15 Å under a strain of 1%, which doesn't count as elastic."]}, "run_times": ["tight r²SCAN relaxation in our DFT code, 6 runs (100 atoms): 30 to 172 s each on 16 vCPUs (AMD EPYC, Intel Xeon).", "r²SCAN relaxations in our DFT code at a strain of each sign, 22 runs (100 atoms): 63 to 214 s each on 16 vCPUs (AMD EPYC, Intel Xeon)."]}